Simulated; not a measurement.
{"formula": "TlGaCl4", "space_group": "Pnma", "property": "vacancy", "of": {"defect": "Tl vacancy", "charge": 0}, "method": {"name": "r²SCAN+rVV10 supercell, relaxed in a fixed cell", "program": "dft", "known_error": "In 25 pure metals the vacancy's energy was 0.3 eV from the measured one on average and up to 1.1 eV off, and five vacancies other than O's in compounds with a gap were 0.2 to 1.1 eV too low; no alloy or metallic compound was checked, and of magnetic compounds only two oxides, whose O vacancies were 0.3 and 0.9 eV too high."}, "notes": ["Only the neutral defect was calculated, though in a crystal with a gap a charged one may cost less.", "The values leave out spin–orbit coupling.", "The remaining notes are on the crystal's structure and ground state.", "Without spin–orbit coupling, the gap in r²SCAN+rVV10 of a halide of Tl or Pb is typically about 10% too narrow.", "With spin–orbit coupling a gap in r²SCAN+rVV10 is usually too narrow, so it needn't be nearer the real one than the gap without."], "structure": {"cell": {"a": 10.564, "b": 6.959, "c": 9.275}, "sites": [["Tl", "4c", 0.1923, 0.25, 0.2113], ["Ga", "4c", 0.066, 0.25, 0.6869], ["Cl", "4c", 0.2409, 0.25, 0.5625], ["Cl", "4c", 0.3971, 0.25, 0.9471], ["Cl", "8d", 0.0675, -0.0016, 0.8275]], "relaxed_in": "r²SCAN+rVV10", "starting_structure": "a calculated one from the Materials Project"}, "values": {"formation_energy_with_its_atom_put_in_its_element_eV": null, "element_as": null, "change_of_net_moment_muB": null}, "ground_state": {"method": "r²SCAN+rVV10", "program": "dft", "energy_above_hull_meV_per_atom": 0, "magnetic_order": "none"}, "notes_on_the_results": {"notes": ["Its energy isn't settled. Of the 52 atoms over 5.3 Å away, it moves 24 by more than the 0.5 Å that is allowed. The largest such move is Tl's 0.79 Å, so the supercell may be too small for it, or the crystal unstable. The crystal itself has a lower form, into which the defect lets it relax. With the atom put back, the supercell of 72 atoms relaxes to 3 meV per atom under the crystal, or 0.23 eV in all. There Tl has moved furthest, by 0.61 Å, and to within 0.1 Å the space group is P2_1/c. In a supercell of 72 atoms that repeats every 11.6 Å, the calculation gave 3.65 eV for the vacancy, against hcp Tl (space group P6_3/mmc). The vacancy is set against the supercell relaxed without it, which lies 0.23 eV under the undistorted crystal. A lone vacancy's energy in this crystal may be very different, so nothing here counts as a value. A learned potential (PET-OMat) finds the crystal itself ready to distort, as DFT does, so DFT started from the undistorted crystal. Other minima weren't looked for, and one may be lower."]}, "run_times": {"this_property": ["The learned potential PET-OMat, relaxations of a supercell with a vacancy (71 atoms, 1 defect position): 2.3 min on 16 vCPUs (AMD EPYC).", "r²SCAN+rVV10 relaxation in a fixed cell, 2 runs (4 k-points): 48 s (72 atoms, 7 steps) and 64 s (71 atoms, 14 steps) on 16 vCPUs (AMD EPYC).", "r²SCAN+rVV10 single point, 5 runs: from 17 s (24 atoms, 36 k-points) to 55 s (71 atoms, 12 k-points) on 16 vCPUs (AMD EPYC), summing to 3.3 min.", "r²SCAN+rVV10 single point (24 atoms, 12 k-points): 16 s on 4 vCPUs (AMD EPYC).", "Together these used 2.0 vCPU-hours.", "Its runs, timed or not, include those on the perfect crystal, but not any shared ones behind its element's energy."]}}